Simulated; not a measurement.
{"formula": "FeNi3", "space_group": "Pmmn", "property": "vacancy", "of": {"defect": "Fe vacancy", "charge": 0}, "method": {"name": "r²SCAN supercell, relaxed in a fixed cell", "program": "dft", "known_error": "In 25 pure metals the vacancy's energy was 0.3 eV from the measured one on average and up to 1.1 eV off; no alloy or metallic compound was checked, and of magnetic compounds only two oxides, whose O vacancies were 0.3 and 0.9 eV too high."}, "notes": ["It is in a ferromagnetic supercell of 64 atoms that repeats every 9.5 Å.", "In the compound the chemical potential of Fe is at most its element's, and wherever it is lower, the vacancy costs less by as much.", "The remaining notes are on the crystal's structure and ground state.", "r²SCAN puts the magnetic metals Cr, Fe and Co too low in energy beside many of their compounds, so one that has been made can seem unstable, most of all where that element is among its competing phases.", "r²SCAN can give a metal moments that are too large, or that the real one lacks, and can choose the wrong order."], "values": {"formation_energy_with_its_atom_put_in_its_element_eV": 2.3, "the_same_with_no_atom_moved_eV": 2.34, "element_as": "ferromagnetic bcc Fe (space group Im-3m)", "change_of_net_moment_muB": -3.0}, "structure": {"origin_choice": 2, "cell": {"a": 4.033, "b": 4.986, "c": 4.31}, "sites": [["Fe", "2a", 0.25, 0.25, 0.1676], ["Ni", "2b", 0.25, 0.75, 0.1732], ["Ni", "4e", 0.25, 0.0033, 0.668]], "relaxed_in": "r²SCAN", "starting_structure": "a calculated one from the Alexandria database"}, "ground_state": {"method": "r²SCAN", "program": "dft", "energy_above_hull_meV_per_atom": 37, "magnetic_order": "ferromagnetic"}, "notes_on_the_results": {"notes": ["Relaxing moves the nearest atoms: 12 Ni by 0.02 Å inwards.", "A learned potential (PET-OMat) gave DFT its first guess, and found no other low minimum by pushing the atoms around this vacancy.", "The remaining notes are on the crystal's structure and ground state.", "The crystal lies 37 meV per atom above another structure of this formula, a measured one (COD 9013941) in space group Pm-3m."]}, "run_times": {"this_property": ["The learned potential PET-OMat, relaxations of a supercell with a vacancy (63 atoms, 1 defect position): 26 s on 16 vCPUs (Intel Xeon).", "r²SCAN relaxation in a fixed cell, 2 runs (3×3×3 k-mesh, spin-polarised, 4 steps): 2.6 min (63 atoms) and 3.1 min (64 atoms) on 16 vCPUs (Intel Xeon).", "r²SCAN single point, 3 runs (spin-polarised): from 32 s (8 atoms, 1,728 k-points) to 16 min (63 atoms, 6×6×6 k-mesh) on 16 vCPUs (Intel Xeon), summing to 19 min.", "r²SCAN single point (8 atoms, 216 k-points, spin-polarised): 30 s on 4 vCPUs (Intel Xeon).", "Together these used 6.6 vCPU-hours.", "Its runs, timed or not, include those on the perfect crystal, but not any shared ones behind its element's energy."]}}